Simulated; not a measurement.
{"formula": "Rb2CuBr3Cl", "space_group": "Immm", "property": "relaxed structure and formation energy", "method": {"name": "r²SCAN+U+rVV10 (U = 3 eV on Cu)", "program": "dft", "known_error": "On oxides, oxysalts and halides of mono- and divalent Cu in our tests, each left out of the fit of its elements' energies, it missed measured formation enthalpies by 0.02 eV per atom on average. Its competing phases and elements may have used any of our builds. Put on one zero, their energies agreed within 0.13 meV per atom in nine of ten, but about one magnetic run in fifty ended in another state."}, "notes": ["A learned potential took the relaxation's first steps, and DFT finished it. No distortion of lower symmetry was looked for, except any that an order of spins or orbitals brings, so the crystal may be unstable against one.", "The hull is built from a list of measured and predicted phases of these elements, in the same method. Most of those were relaxed by a learned potential and then loosely by DFT, which in a few left the potential's cell as it was.", "The energies of the metals with a U, and of O₂, F₂ and Cl₂, each have a shift that is fitted to measured formation enthalpies.", "The states at the Fermi level are averaged over about 0.1 eV.", "A label such as Br1 counts that element's sites, in the structure's order.", "The formation energy is relative to bcc Rb, Cu's fitted energy, solid Br₂ and Cl₂'s fitted energy.", "Our list of phases has no other structure of this formula, so none was compared.", "r²SCAN+U+rVV10 can choose the wrong magnetic order, or give one to a crystal that really has none."], "caution": "Some of these results are doubtful; see the notes after them.", "values": {"formation_energy_eV_per_atom": -1.391, "energy_above_hull_meV_per_atom": 31, "band_gap_eV": 0.0, "states_at_fermi_level_per_eV_per_atom": 0.14, "unenhanced_sommerfeld_coefficient_mJ_per_K2_per_mol_of_atoms": 0.34, "density_g_per_cm3": 4.02, "volume_Å3_per_atom": 30.09, "magnetic_order": "ferromagnetic", "kind_of_order_is_decided_in_this_method": false, "net_moment_μB_per_formula_unit": 0.98, "dimensions_of_bonding": 3, "is_polar": false, "nearest_neighbours_Å": {"Cu–Cl": 2.5, "Cu–Br": 2.53, "Rb–Br": 3.37}, "neighbours": {"Rb": "7 Br (2 at 3.37, 1 at 3.42 and 4 at 3.59 Å) and 2 Cl at 3.42 Å", "Cu": "2 Cl at 2.50 Å and 4 Br (2 at 2.53 and 2 at 2.57 Å) [CuCl₂Br₄ octahedron]", "Br1": "2 Cu at 2.57 Å (180° apart) and 4 Rb at 3.37 Å", "Br2": "1 Cu at 2.53 Å and 5 Rb (1 at 3.42 and 4 at 3.59 Å)", "Cl": "2 Cu at 2.50 Å (180° apart) and 4 Rb at 3.42 Å"}, "lowest_mixture_of_other_formulas": [{"formula": "Rb2CuBr2Cl2", "space_group": "Cmce", "share_of_atoms": 0.5, "formation_energy_eV_per_atom": -1.506, "structure_is_from": "the Materials Project"}, {"formula": "Rb3Cu2Br7", "space_group": "Ccce", "share_of_atoms": 0.429, "formation_energy_eV_per_atom": -1.231, "structure_is_by_analogy": true}, {"formula": "RbBr", "space_group": "Pm-3m", "share_of_atoms": 0.071, "formation_energy_eV_per_atom": -1.985, "structure_is_from": "the Materials Project"}], "energy_above_that_mixture_meV_per_atom": 31}, "structure": {"cell": {"a": 4.997, "b": 5.139, "c": 16.402}, "sites": [["Rb", "4i", 0, 0, 0.3622], ["Cu", "2a", 0, 0, 0], ["Br", "2d", 0.5, 0, 0.5], ["Br", "4i", 0, 0, 0.154], ["Cl", "2b", 0, 0.5, 0.5]], "relaxed_in": "r²SCAN+U+rVV10 (U = 3 eV on Cu)", "before_relaxation": {"source": "a calculated one from the Alexandria database", "space_group": "Immm", "cell": {"a": 5.122, "b": 5.215, "c": 16.865}, "sites": [["Rb", "4i", 0, 0, 0.3627], ["Cu", "2a", 0, 0, 0], ["Br", "2d", 0.5, 0, 0.5], ["Br", "4i", 0, 0, 0.1514], ["Cl", "2b", 0, 0.5, 0.5]]}}, "notes_on_the_results": {"notes": ["Through its 4 Br and 2 Cl, Cu shares corners with 4 Cu (Cu–Cl/Br–Cu 180°). That count leaves out Rb.", "The RbBr in the mixture lies 3 meV per atom below its usual form, which is in space group Fm-3m (COD 9009737).", "The magnetic order is undecided, since the lowest states are too close to rank with confidence.", "Occupations of the d shells' natural orbitals, out of 1 for each spin, with U = 3 eV on Cu: Cu, majority 1.00 × 4, 0.99 and minority 1.00 × 3, 0.90, 0.68.", "The electrons with a U may settle in several states, and this is the lowest that a search found in this cell.", "Its electrons could fill whole bands, but these overlap the next by at least 1.31 eV.", "The crystal comes out as a metal with its U, which suits insulators: a U favours moments, and an order of charges or orbitals that would open a gap can be missed."]}, "run_times": {"relaxation_and_ground_state": ["The learned potential PET-MAD, first guess at the structure, which DFT may not use (7 atoms): 11 s on 4 vCPUs (Intel Xeon).", "r²SCAN+U+rVV10 single point, 10 runs (7 atoms): from 16 s (48 k-points, spin-polarised) to 73 s (24 k-points, spin-polarised, light settings) on 4 vCPUs (Intel Xeon), summing to 5.2 min.", "r²SCAN+U+rVV10 single point, 10 runs (spin-polarised): from 5 s (7 atoms, 320 k-points, light settings) to 71 s (28 atoms, 100 k-points) on 16 vCPUs, summing to 3.6 min.", "r²SCAN+U+rVV10 search for the lowest filling of the orbitals, 2 runs (7 atoms, 15 k-points, spin-polarised, light settings): 20 to 34 s each on 4 vCPUs (Intel Xeon).", "r²SCAN+U+rVV10 relaxation (7 atoms, 240 k-points, spin-polarised, 6 steps): 8 s on 16 vCPUs (AMD EPYC).", "r²SCAN+U+rVV10 single point with band energies, 2 runs (7 atoms, 400 k-points, spin-polarised): 16 s (bands at 18 k-points) and 25 s (bands at 184 k-points) on 16 vCPUs (Intel Xeon).", "Together these used 96 vCPU-minutes."]}}